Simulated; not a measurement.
{"material": "amorphous SiO₂/largely crystalline HfO₂ with an oxide layer of 50% Gd and 50% Nb", "family": "dipole layers between amorphous silica and largely crystalline hafnia", "design": {"dopant": "Nb", "codopant": "Gd", "share": 50}, "added_cations_1e14_per_cm2": {"Gd": 3.63, "Nb": 3.63}, "method": "Learned potentials made this structure. NEP89 quenched the two films, and PET-MAD relaxed them, and then, with every mass set to 25 u, melted the middle of the stack at 5000 K, held it at 3200 K for 4.5 ps, cooled it to 1400 K in 9 ps and then to 100 K, and relaxed it. r²SCAN in VASP at 420 eV (PAW, Γ point, dipole correction) then relaxed it for up to 12 steps, towards 0.12 eV/Å. Atoms tagged 0 stayed where the potentials put them, and those tagged 2 moved as one body. A threshold shift is the vacuum step of a blank, which is the same stack with a layer of HfO₂, less this stack's. The learned potential is poor for open 4f shells, so it melted Y in place of Gd, and only the DFT relaxation tells the two apart. There Gd is trivalent, with its 4f electrons held in the core, so their levels are left out of the gap. Our DFT code has no PAW file of Eu, Gd or Yb with 4f in the core, so VASP calculated these cells. The undoped ones are our DFT code's.", "check_against_measurements": "This method missed its check: for six elements, differences between mean shifts were 0.32 V off, where 0.25 was allowed and predicting no change gives 0.44. That supports a large change's direction, and not its size. The other quantities are unchecked. Measured with Gd alone, in other stacks: about −0.35 V from a cap of unknown dose, though +0.11 V without the gate's silicon overlayer (Caraveo-Frescas et al., Applied Physics Letters, 2012). No measured shift was compared for Nb.", "limits": "There is no silicon channel, gate metal or fixed charge, and the layer was put at the interface by hand. The potentials have no explicit long-range electrostatics. PET-MAD's energies favour large dipoles more than r²SCAN's do, so it probably exaggerates differences between layers. The slab's free faces can set its gap. The melt's height is fixed by an assumed volume for each oxide, which the added thickness mostly repeats.", "note": "This is one small glass. Its step scatters from glass to glass by 0.6 to 1.2 V, depending on the layer, so only the mean of many is a prediction. A state's shares are of its weight inside VASP's PAW spheres, and another division would give other shares.", "zero_of_the_shifts": "The blank only adds HfO₂ to HfO₂, which should shift nothing, yet its vacuum step lies 0.26 ± 0.05 V from that of the stack with no layer, for an unknown cause. So the zero of these shifts is unsure by about that much, and those from the blank were mostly more negative than the measured ones. This layer's mean shift is negative from the blank and positive from the stack with no layer, so the calculation doesn't show which way it moves a threshold.", "threshold_shift_of_all_cells_V": {"mean": -0.213, "standard_error": 0.074, "cells": 127, "mean_from_the_stack_with_no_layer": 0.05}, "r2SCAN": {"vacuum_step_hafnia_less_silica_eV": -3.245, "slab_gap_eV": 1.6, "highest_filled_state_shares": {"O": 0.97, "Si": 0.01, "Hf": 0.0, "Gd": 0.02, "Nb": 0.0}, "lowest_empty_state_shares": {"O": 0.14, "Si": 0.0, "Hf": 0.05, "Gd": 0.0, "Nb": 0.81}, "threshold_shift_V": 1.416, "largest_force_left_eV_per_angstrom": 0.181, "dopants": {"Gd": {"effective_coordination_number": 5.08, "oxygen_bond_angstrom": 2.283, "share_of_its_oxygens_on_Si": 0.55, "share_of_its_oxygens_on_Hf": 0.4}, "Nb": {"effective_coordination_number": 4.3, "oxygen_bond_angstrom": 1.914, "share_of_its_oxygens_on_Si": 0.19, "share_of_its_oxygens_on_Hf": 0.62}}, "Si_O_Si_bridges": 42, "oxygens_on_one_Si": 12, "O_O_bonds": 0}, "structure_from_the_learned_potentials": {"cell_angstrom": [10.5, 10.5, 30.0], "elements": "O O Si O O Si O O O O Si Si O Si O O Si Si Si O Si O O O Si Si O O O O Si Si O O O O Si O O O O O Si O Si Si O Si O O O O Si O O O O O O O O Si O Si Si Si O O Si O O O O O Hf O O O O O O Hf Hf Hf Hf O Hf Hf O O O O O O O Hf O Hf O O O O O O Hf O Hf Hf O O Hf O Hf O O O O O Hf Hf Hf O O Hf O O O Hf O O O Hf Hf O O Hf O O O O Hf Hf O O Gd O Nb O O O O O O O Gd O O Nb Gd Nb O Nb O Gd O O O O", "tags": "100111001101111001110010100101000110100000010100001100010110011111110101211221212111122111112222212112211222112221221111111122221112212212112222111111111111111111111111", "positions_angstrom": [[10.1, 5.602, 11.094], [4.109, 6.675, 7.605], [1.584, 4.051, 8.128], [6.792, 9.059, 12.512], [7.346, 5.644, 10.981], [1.0, 4.676, 11.158], [2.352, 7.379, 5.852], [8.678, 5.124, 7.745], [4.116, 1.872, 10.237], [8.797, 3.294, 9.818], [1.629, 8.667, 6.572], [8.668, 5.49, 11.861], [8.555, 8.929, 14.504], [1.486, 9.064, 9.728], [4.326, 9.364, 12.505], [1.655, 8.47, 8.198], [7.398, 9.168, 8.661], [10.308, 6.178, 15.923], [9.322, 10.187, 10.845], [4.026, 0.314, 18.689], [3.836, 0.393, 6.43], [2.869, 3.189, 7.66], [0.58, 7.527, 15.505], [0.127, 3.354, 7.964], [2.687, 1.281, 13.765], [7.943, 5.652, 6.381], [7.91, 9.407, 5.561], [0.066, 9.899, 9.875], [6.96, 10.434, 7.741], [1.706, 7.941, 10.811], [5.672, 6.67, 8.025], [6.789, 10.482, 6.12], [5.194, 10.15, 5.88], [2.585, 10.235, 9.97], [5.239, 10.009, 10.16], [5.534, 3.272, 6.786], [8.264, 8.423, 13.012], [0.074, 8.82, 6.084], [6.182, 8.06, 8.72], [6.534, 6.389, 6.693], [7.602, 4.289, 5.509], [2.514, 9.981, 6.178], [3.943, 3.288, 6.43], [5.848, 1.093, 12.102], [9.007, 8.393, 6.287], [5.613, 9.986, 11.747], [3.984, 0.674, 8.035], [2.973, 6.073, 6.599], [8.116, 2.613, 7.412], [3.692, 1.853, 5.676], [0.439, 3.146, 11.474], [1.707, 4.489, 9.697], [9.042, 3.619, 8.259], [3.614, 4.779, 5.776], [7.008, 1.477, 5.476], [4.787, 6.314, 11.263], [8.846, 6.849, 5.734], [1.987, 5.276, 12.244], [8.626, 3.888, 12.351], [8.65, 8.45, 7.885], [5.913, 5.393, 8.993], [3.975, 0.406, 9.595], [9.147, 1.223, 11.39], [9.361, 2.841, 11.288], [4.794, 2.299, 11.629], [5.804, 5.257, 10.656], [8.512, 6.796, 12.894], [5.472, 3.745, 11.327], [7.038, 2.917, 6.246], [7.948, 9.731, 10.074], [1.665, 5.462, 7.35], [3.571, 2.158, 12.732], [0.481, 6.02, 24.518], [9.27, 6.001, 20.828], [2.846, 4.361, 20.455], [8.121, 7.761, 22.509], [5.401, 0.766, 22.704], [1.613, 7.712, 18.518], [8.166, 2.509, 24.464], [4.018, 9.525, 20.948], [0.476, 2.52, 24.523], [5.46, 9.303, 18.335], [2.742, 7.834, 20.407], [0.112, 5.905, 19.227], [5.327, 6.146, 19.21], [0.474, 9.523, 24.524], [6.873, 4.261, 24.091], [8.086, 7.853, 20.282], [9.204, 9.581, 20.787], [1.405, 10.068, 16.918], [3.808, 4.691, 18.767], [4.879, 6.227, 17.089], [8.121, 4.258, 22.506], [8.165, 9.506, 24.47], [5.4, 4.266, 22.701], [1.623, 7.771, 24.095], [0.151, 0.768, 22.707], [2.887, 0.607, 20.392], [2.871, 7.777, 22.508], [6.413, 4.54, 18.573], [2.959, 4.87, 15.993], [8.121, 0.758, 22.511], [5.4, 7.769, 22.703], [1.124, 1.091, 19.212], [3.166, 0.49, 16.811], [0.148, 7.77, 22.708], [4.285, 2.516, 22.99], [6.872, 7.761, 24.094], [4.141, 9.147, 16.686], [3.731, 0.573, 14.863], [1.621, 0.771, 24.098], [8.17, 6.005, 24.464], [9.536, 2.515, 22.993], [9.496, 2.327, 20.767], [5.724, 2.514, 24.518], [2.917, 9.522, 24.469], [3.6, 2.491, 20.791], [9.396, 9.477, 17.193], [7.712, 4.318, 20.255], [0.439, 9.306, 18.637], [4.62, 4.111, 17.001], [0.654, 5.586, 17.233], [8.738, 6.22, 16.272], [7.913, 0.857, 20.454], [2.872, 4.269, 22.505], [2.922, 6.021, 24.459], [2.919, 2.524, 24.467], [9.538, 6.015, 22.992], [6.492, 10.344, 16.827], [9.231, 4.258, 18.9], [6.803, 6.174, 20.59], [9.534, 9.518, 22.996], [6.87, 0.761, 24.095], [4.197, 7.856, 19.013], [5.728, 6.014, 24.515], [4.289, 6.018, 22.987], [9.614, 7.684, 18.983], [0.15, 4.266, 22.707], [4.088, 6.034, 20.897], [1.532, 9.463, 20.38], [1.626, 4.268, 24.093], [4.284, 9.518, 22.994], [5.723, 9.514, 24.522], [2.871, 0.775, 22.512], [0.057, 9.688, 14.8], [9.143, 1.022, 15.401], [1.402, 3.786, 15.822], [6.762, 7.532, 18.307], [1.882, 2.485, 14.638], [6.36, 7.347, 15.107], [3.393, 7.638, 14.473], [9.433, 9.205, 12.152], [1.134, 3.854, 19.556], [1.53, 0.206, 13.537], [2.797, 7.195, 16.443], [8.732, 1.334, 18.491], [6.284, 4.491, 15.863], [8.312, 0.375, 16.826], [3.079, 7.133, 12.204], [6.808, 6.22, 16.381], [1.587, 6.102, 20.558], [10.397, 2.552, 18.986], [6.827, 9.715, 19.819], [4.973, 9.055, 14.54], [3.494, 2.468, 16.956], [0.173, 4.888, 14.926], [0.433, 2.785, 17.122], [6.866, 2.507, 20.485]]}, "structure_after_r2SCAN": {"cell_angstrom": [10.5, 10.5, 30.0], "elements": "O O Si O O Si O O O O Si Si O Si O O Si Si Si O Si O O O Si Si O O O O Si Si O O O O Si O O O O O Si O Si Si O Si O O O O Si O O O O O O O O Si O Si Si Si O O Si O O O O O Hf O O O O O O Hf Hf Hf Hf O Hf Hf O O O O O O O Hf O Hf O O O O O O Hf O Hf Hf O O Hf O Hf O O O O O Hf Hf Hf O O Hf O O O Hf O O O Hf Hf O O Hf O O O O Hf Hf O O Gd O Nb O O O O O O O Gd O O Nb Gd Nb O Nb O Gd O O O O", "tags": "100111001101111001110010100101000110100000010100001100010110011111110101211221212111122111112222212112211222112221221111111122221112212212112222111111111111111111111111", "positions_angstrom": [[10.145, 5.621, 11.117], [4.109, 6.675, 7.605], [1.584, 4.051, 8.128], [6.78, 9.072, 12.454], [7.395, 5.707, 10.957], [1.033, 4.683, 11.162], [2.352, 7.379, 5.852], [8.678, 5.124, 7.745], [4.115, 1.88, 10.241], [8.804, 3.326, 9.829], [1.629, 8.667, 6.572], [8.7, 5.527, 11.85], [8.44, 8.991, 14.508], [1.479, 9.071, 9.717], [4.346, 9.573, 12.512], [1.655, 8.47, 8.198], [7.398, 9.168, 8.661], [10.346, 6.242, 15.81], [9.325, 10.221, 10.842], [4.093, 0.508, 18.562], [3.836, 0.393, 6.43], [2.869, 3.189, 7.66], [0.586, 7.596, 15.335], [0.127, 3.354, 7.964], [2.76, 1.315, 13.638], [7.943, 5.652, 6.381], [7.91, 9.407, 5.561], [0.066, 9.913, 9.886], [6.96, 10.434, 7.741], [1.667, 7.957, 10.823], [5.672, 6.67, 8.025], [6.789, 10.482, 6.12], [5.194, 10.15, 5.88], [2.589, 10.232, 9.977], [5.248, 10.026, 10.123], [5.534, 3.272, 6.786], [8.221, 8.455, 13.004], [0.074, 8.82, 6.084], [6.182, 8.06, 8.72], [6.534, 6.389, 6.693], [7.602, 4.289, 5.509], [2.514, 9.981, 6.178], [3.943, 3.288, 6.43], [5.968, 1.158, 12.007], [9.007, 8.393, 6.287], [5.65, 10.062, 11.692], [3.984, 0.674, 8.035], [2.973, 6.073, 6.599], [8.116, 2.613, 7.412], [3.692, 1.853, 5.676], [0.448, 3.166, 11.504], [1.714, 4.482, 9.7], [9.042, 3.619, 8.259], [3.614, 4.779, 5.776], [7.008, 1.477, 5.476], [4.849, 6.352, 11.26], [8.846, 6.849, 5.734], [2.039, 5.268, 12.245], [8.635, 3.93, 12.356], [8.65, 8.45, 7.885], [5.913, 5.393, 8.993], [3.965, 0.418, 9.585], [9.154, 1.253, 11.386], [9.368, 2.874, 11.292], [4.885, 2.348, 11.569], [5.859, 5.296, 10.635], [8.538, 6.848, 12.878], [5.552, 3.785, 11.281], [7.038, 2.917, 6.246], [7.957, 9.724, 10.09], [1.665, 5.462, 7.35], [3.716, 2.245, 12.729], [0.495, 6.163, 24.379], [9.303, 6.122, 20.711], [2.879, 4.487, 20.324], [8.135, 7.904, 22.37], [5.415, 0.908, 22.565], [1.614, 7.82, 18.46], [8.18, 2.652, 24.325], [4.055, 9.666, 20.818], [0.49, 2.663, 24.384], [5.48, 9.429, 18.223], [2.77, 7.97, 20.278], [0.166, 6.034, 19.114], [5.363, 6.257, 19.099], [0.488, 9.665, 24.385], [6.888, 4.403, 23.952], [8.089, 8.007, 20.143], [9.242, 9.72, 20.662], [1.442, 10.125, 16.853], [3.941, 4.707, 18.684], [4.872, 6.298, 17.015], [8.135, 4.401, 22.367], [8.18, 9.649, 24.331], [5.414, 4.408, 22.562], [1.637, 7.914, 23.956], [0.165, 0.911, 22.568], [2.942, 0.758, 20.256], [2.885, 7.92, 22.369], [6.591, 4.776, 18.461], [2.98, 5.019, 15.78], [8.135, 0.9, 22.372], [5.414, 7.912, 22.564], [1.235, 1.259, 19.099], [3.139, 0.604, 16.742], [0.163, 7.913, 22.569], [4.299, 2.659, 22.851], [6.886, 7.904, 23.955], [4.141, 9.28, 16.637], [3.742, 0.69, 14.836], [1.635, 0.913, 23.959], [8.184, 6.148, 24.325], [9.551, 2.658, 22.854], [9.536, 2.442, 20.656], [5.738, 2.657, 24.379], [2.931, 9.665, 24.33], [3.638, 2.631, 20.696], [9.452, 9.507, 17.067], [7.775, 4.496, 20.133], [0.447, 9.407, 18.55], [4.524, 4.242, 16.797], [0.719, 5.724, 17.13], [8.786, 6.271, 16.208], [7.956, 1.008, 20.305], [2.886, 4.411, 22.366], [2.936, 6.163, 24.32], [2.933, 2.666, 24.328], [9.553, 6.157, 22.853], [6.488, 10.417, 16.688], [9.296, 4.399, 18.794], [6.828, 6.349, 20.496], [9.549, 9.66, 22.857], [6.884, 0.903, 23.956], [4.236, 7.974, 18.916], [5.742, 6.157, 24.376], [4.303, 6.16, 22.848], [9.632, 7.797, 18.896], [0.165, 4.408, 22.568], [4.114, 6.154, 20.769], [1.594, 9.614, 20.241], [1.64, 4.411, 23.954], [4.298, 9.661, 22.855], [5.738, 9.656, 24.383], [2.886, 0.917, 22.373], [0.06, 9.719, 14.537], [9.212, 1.063, 15.212], [1.461, 3.801, 15.658], [6.762, 7.674, 18.197], [1.842, 2.515, 14.42], [6.361, 7.322, 14.996], [3.466, 7.775, 14.405], [9.431, 9.291, 12.218], [1.2, 4.011, 19.393], [1.626, 0.229, 13.369], [2.794, 7.336, 16.343], [8.79, 1.381, 18.347], [6.232, 4.508, 15.77], [8.356, 0.397, 16.645], [3.112, 7.158, 12.182], [6.845, 6.235, 16.314], [1.633, 6.229, 20.45], [10.428, 2.675, 18.831], [6.872, 9.854, 19.699], [5.091, 9.184, 14.508], [3.264, 2.649, 16.778], [0.181, 4.944, 14.827], [0.39, 2.854, 16.962], [6.937, 2.666, 20.326]]}, "run_times": ["melt and quench of 2 cells with the learned potential PET-MAD, 64 runs (168 atoms): 2,176 to 6,065 s each on 4 vCPUs (AMD EPYC, Intel Xeon).", "r²SCAN relaxation in VASP, 128 runs (168 atoms): 936 to 8,833 s each on 16 vCPUs (AMD EPYC, Intel Xeon).", "HSE06 single point in VASP, 4 runs (168 atoms): 1,689 to 2,091 s each on 16 vCPUs (AMD EPYC)."]}